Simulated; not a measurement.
{"formula": "TiFeSb", "space_group": "F-43m", "property": "surface energy and work function", "of": {"face": "(1 1 1)", "terminations": ["Sb, with Fe at 0.87 Å beneath it as cut", "Ti, with Fe at 0.87 Å beneath it as cut"]}, "method": {"name": "r²SCAN on a slab", "program": "dft", "known_error": "In our r²SCAN tests on four faces of Fe and Ni, work functions were 0.25 to 1.0 eV too low, and Fe's mean surface energy matched measurement; other magnets' are untested."}, "notes": ["Those differ slightly, which adds to the error of any difference between the runs, and can by itself fail a check.", "The slab was started in the crystal's magnetic order, and no other was tried at the face.", "The surface stress is rough: in our test on one face of a metal, it went from 0.8 to 1.9 N/m with the mesh and the thickness.", "The moments are sizes, for each element's outermost atoms, however deep those lie. Each is within a sphere whose radius is about 0.4 of its atom's shortest bond, so a change in that bond at the face changes the value by that alone.", "The cut breaks 19.3 Ti–Sb (3.00 Å), 6.4 Fe–Sb (2.60 Å) and 6.4 Ti–Fe (2.60 Å) bonds per nm², for the two new faces together.", "The slab's two sides differ, so its energy and stress are their means, and any pair of numbers is in the order of the terminations.", "The slab is bare and stoichiometric. A learned potential (PET-OMat) chose its cut and starting positions, from which r²SCAN relaxed it, with its middle held. A reconstruction may have been missed, and no other thickness was tried.", "The values leave out spin–orbit coupling.", "The remaining notes are on the crystal's structure and ground state.", "r²SCAN puts the magnetic metals Cr, Fe and Co too low in energy beside many of their compounds, so one that has been made can seem unstable, most of all where that element is among its competing phases.", "r²SCAN can give a metal moments that are too large, or that the real one lacks, and can choose the wrong order."], "structure": {"cell": {"a": 5.997}, "sites": [["Ti", "4a", 0, 0, 0], ["Fe", "4c", 0.25, 0.25, 0.25], ["Sb", "4b", 0.5, 0.5, 0.5]], "relaxed_in": "r²SCAN", "starting_structure": "a calculated one from the Materials Project", "slab": {"atoms": 12, "thickness_A": 13.9, "surface_cell": {"a": 4.24, "b": 4.24, "gamma": 120.0}}}, "values": {"mean_surface_energy_J_per_m2": 1.65, "work_function_eV": [5.0, 3.28], "mean_tensile_surface_stress_averaged_over_directions_N_per_m": -0.1, "outer_atoms_move_out_from_slab_middle_A": [{"Sb": -0.06}, {"Ti": -0.17}], "moment_within_spheres_of_topmost_atoms_μB": [{"Fe": 2.67, "Ti": 0.68}, {"Fe": 2.02, "Ti": 1.22}], "their_moment_within_spheres_in_the_crystal_μB": [{"Fe": 2.04, "Ti": 0.84}, {"Fe": 2.04, "Ti": 0.84}]}, "ground_state": {"method": "r²SCAN", "program": "dft", "energy_above_hull_meV_per_atom": 22, "magnetic_order": "ferrimagnetic"}, "run_times": {"this_property": ["The learned potential PET-OMat, first guess at the structure, which DFT may not use (3 atoms): 17 s on 4 vCPUs (Intel Xeon).", "The learned potential PET-OMat, screening and relaxations of candidate slabs, 3 runs (at most 96 atoms): from 19 s (1 face) to 54 s (7 faces) on 16 vCPUs (Intel Xeon), summing to 96 s.", "r²SCAN relaxation in a fixed cell, 4 runs (spin-polarised, cell with vacuum): from 26 s (12 atoms, 81 k-points, 4 steps) to 59 s (15 atoms, 63 k-points, 5 steps) on 16 vCPUs (AMD EPYC), summing to 2.7 min.", "r²SCAN single point, 5 runs (spin-polarised): from 26 s (12 atoms, 169 k-points, cell with vacuum) to 85 s (15 atoms, 130 k-points, cell with vacuum) on 16 vCPUs (AMD EPYC), summing to 4.2 min.", "r²SCAN single point, 2 runs (3 atoms, spin-polarised): 1.9 min (3,211 k-points) and 1.9 min (3,718 k-points) on 4 vCPUs (AMD EPYC).", "r²SCAN single point (3 atoms, 4,030 k-points, spin-polarised): 9.5 min on 4 vCPUs (AMD EPYC).", "Together these used 3.2 vCPU-hours.", "These runs were for 4 cuts of its faces together."]}}